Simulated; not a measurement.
{"formula": "Nb12InSn3", "space_group": "Pmmm", "property": "orbital make-up of the electronic states", "method": {"name": "r²SCAN, with Löwdin's projections of the states", "program": "our DFT code", "known_error": "In our tests on 61 crystals, our DFT code and VASP agreed within 0.05 eV on a centre and 1 point on a share nine times in ten, but another choice of orbitals often changes a share by 10 to 60% of itself, and typically moves a centre by 0.1 eV, or by 0.3 for an early metal's d and 0.7 for a metal's p."}, "notes": ["Our DFT code projects the states on free atoms' orbitals, made orthogonal by Löwdin's method, and our own script averages over energy, so counts and shares are approximate.", "A shell's centre is the mean energy of the middle 80% of its filled states, over all its element's atoms, and its marks are the means around their 10% and 90% points. Its count includes its share of the bonds, so a formally empty shell has one too.", "Energies are from the Fermi level, and states are counted down to −17 eV. A shell may have gaps between its marks, so its centre is a mean and needn't be a level. Weight in a distant band can pull a mark far out, and the centre too.", "Densities of states are of both spins, and are converged to about 5%, except beside narrow peaks and in dips. Those at the Fermi level are averaged over about 0.1 eV, so beside a steep edge they take in its tail.", "The rest of the states lies in shells that aren't named, such as most elements' outer s, or in no orbital, as between the atoms. Most metals' empty p shells aren't projected on, so their neighbours' counts and shares take in part of that weight.", "These states are calculated without spin–orbit coupling, which would split In 5p and Sn 5p."], "caution": "The crystal's structure or ground state is in some doubt; see the notes after the results.", "structure": {"cell": {"a": 5.307, "b": 5.302, "c": 10.615}, "sites": [["Nb", "2i", 0.2488, 0, 0], ["Nb", "2j", 0.2485, 0, 0.5], ["Nb", "2r", 0, 0.5, 0.1247], ["Nb", "2r", 0, 0.5, 0.374], ["Nb", "4v", 0.5, 0.2489, 0.2506], ["In", "1f", 0.5, 0.5, 0], ["Sn", "1h", 0.5, 0.5, 0.5], ["Sn", "2q", 0, 0, 0.2502]], "relaxed_in": "r²SCAN", "starting_structure": "a calculated one from the Materials Project"}, "values": {"filled_shells": {"Nb 4d": {"electrons_per_atom": 4.3, "centre_eV": -1.74, "lower_mark_eV": -4.0, "upper_mark_eV": -0.3}, "In 5s": {"electrons_per_atom": 1.0, "centre_eV": -6.48, "lower_mark_eV": -6.9, "upper_mark_eV": -3.5}, "In 5p": {"electrons_per_atom": 2.3, "centre_eV": -2.47, "lower_mark_eV": -4.4, "upper_mark_eV": -0.6}, "Sn 5s": {"electrons_per_atom": 1.2, "centre_eV": -8.32, "lower_mark_eV": -8.9, "upper_mark_eV": -5.6}, "Sn 5p": {"electrons_per_atom": 2.8, "centre_eV": -3.18, "lower_mark_eV": -4.6, "upper_mark_eV": -1.0}}, "states_at_the_fermi_level_per_eV_per_atom": 1.43, "mean_states_per_eV_per_atom_in_ranges_from_the_fermi_level": {"−1.5 to 0 eV": 1.03, "−0.3 to 0 eV": 1.44, "0 to 0.3 eV": 1.0, "0 to 1.5 eV": 0.54}, "shares_at_the_fermi_level_percent": {"Nb 4d": 84, "Sn 5p": 5, "In 5p": 2, "the rest": 8}, "states_at_the_fermi_level_per_eV_per_atom_of_its_element": {"Nb 4d": 1.6, "In 5s": 0.037, "In 5p": 0.54, "Sn 5s": 0.036, "Sn 5p": 0.37}}, "ground_state": {"method": "r²SCAN", "program": "our DFT code", "energy_above_hull_meV_per_atom": 11, "magnetic_order": "ferromagnetic", "kind_of_order_is_decided_in_this_method": false}, "notes_on_the_results": {"notes": ["Within 1.5 eV of the Fermi level the density of states, per eV and atom and averaged over about 0.1 eV, is highest (1.53) at −0.10 eV. It stays above half of that from −0.72 to +0.23 eV. Within 1.5 eV of the Fermi level it is lowest (0.28) at +0.50 eV.", "The remaining notes are on the crystal's structure and ground state.", "The magnetic order is undecided, since the lowest states are too close to rank with confidence. DFT often gives a metal weak moments that the real one lacks, so this one's may not be real."]}, "run_times": {"this_property": ["Our DFT code, r²SCAN single point with density of states (16 atoms, 196 k-points, 1,183-point k-mesh for the density of states, spin-polarised): 96 s on 16 vCPUs (AMD EPYC)."]}}